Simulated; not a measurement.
{"fragment": "SiBr2CH3", "formula": "SiCH3Br2", "face": "W(110)", "about": "Part of a network of reactions for the thermal atomic layer deposition of W on itself. The slab was cut from the crystal at rev-vdW-DF2's lattice (a = 3.172 Å), and is 6.7 Å thick, with its lowest 50% of atoms held. In rev-vdW-DF2's tests of this slab with Cl, CO and an adatom, a finer k-mesh than the energies' moved an energy of adsorption by up to 0.04 eV (2.1%), a wider cell (where the site was the same) by 0.010 eV (0.5%), and more held layers by 0.02 eV (0.8%), where the percentages are of those energies' mean size.", "method": "Plane-wave PAW DFT. rev-vdW-DF2 made the structures and vibrations, from starts that learned potentials proposed, and r²SCAN+rVV10, optB88-vdW and RPBE are single points on those structures. optB88-vdW is close kin to rev-vdW-DF2, so their agreement shows little, and RPBE has no dispersion, so it binds large fragments too weakly. A star marks what is adsorbed. Each fragment is alone in its cell on a clean face, where a film that grows is crowded and rough. Energies are electronic, with no zero-point energy unless they say so. The slab is W64, with its lowest 32 atoms held, in a cell of 1.14 nm² by 25 Å, with a dipole correction. Its k-mesh is 3×3 for structures and 3×3 for energies, which are extrapolated from a Gaussian smearing of 0.2 eV. Each energy had a search for lower electronic states. rev-vdW-DF2's also tested for a magnet, and the other methods have spin only where it found one. Free molecules and solids were relaxed in rev-vdW-DF2 too, in cells and meshes of their own, and each method has one cutoff for them and the slab. Atoms count as bonded within 1.22 times the sum of their covalent radii plus 0.1 Å, and hollows of different stacking aren't told apart. Wavenumbers are with the slab held still, so by the reduced mass the stretch of a bond to one of its atoms is too low, by up to about half where that atom is much the lighter.", "search": "The learned potential PET-MAD relaxed 112 starts, which were made by docking it at random sites. It then tried 64 changes to the lowest. Another learned potential relaxed 144 more starts. DFT relaxed 5 of the proposed structures.", "known_errors": ["Against 9 binding energies of H, O and small molecules on Ru, Rh and Ir, derived from measurements, the mean absolute error was 0.33 eV (29% of the mean size) in rev-vdW-DF2, 0.49 (43%) in r²SCAN+rVV10, 0.33 (29%) in optB88-vdW and 0.29 (25%) in RPBE. In rev-vdW-DF2, all of them were too strong. RPBE's error is mostly that of NH₃ and two alkanes, which it binds too weakly or not at all. In rev-vdW-DF2, 7 differences between them of over 0.2 eV (0.61 on average) were 25% off, and 100% had the right sign. So rev-vdW-DF2 missed our pass mark (0.2 eV and 25%, with differences under 50% off and 85% right in sign). Trends between faces are barely tested. No measured case had a halogen, a precursor or a large ligand, or was on Mo or a compound.", "A random 75 early fragments were searched again, about three times as hard and from another seed. In rev-vdW-DF2 that found a state over 0.1 eV lower (3% of a mean formation energy) in 6 of them, by at most 0.8 eV. The larger ones among them had had about 50 to 65 starts on PET-MAD, where later ones have 112."], "first_starts_that_became_something_else_on_PET-MAD": {"SiCH3* + 2 Br*": 97}, "formation_energy_eV": {"reaction": "CH4(g) + SiH4(g) + 2 HBr(g) → SiBr2CH3* + 3.5 H2(g)", "rev-vdW-DF2": -3.62, "r²SCAN+rVV10": -3.89, "optB88-vdW": -3.63, "RPBE": -2.26, "range": "1.63 eV, 49% of their mean size (0.27 eV without RPBE)", "signs": "agree"}, "in_rev-vdW-DF2": {"bonded": "Si to 3 W; Br to 1 W (×2)", "bonds_to_the_slab_Å": {"Si5–W(s)": [2.45, 3.16, 3.16], "Br6–W(s)": [2.73], "Br7–W(s)": [2.73]}, "own_bonds_Å": {"C1–H2": 1.1, "C1–H3": 1.1, "C1–H4": 1.1, "C1–Si5": 1.88, "Si5–Br6": 2.44, "Si5–Br7": 2.44}, "bader_charge_e": -0.42, "bader_charges_e": {"C1": -0.71, "H2": 0.03, "H3": 0.03, "H4": 0.03, "Si5": 1.33, "Br6": -0.57, "Br7": -0.57}, "work_function_eV": {"clean": 5.02, "with_it": 4.51}, "d_band_centre_of_the_bonded_atoms_when_clean_eV": 0.0, "largest_move_of_a_slab_atom_Å": 0.09, "wavenumbers_cm-1": "23 28 44 97 107 109 143 146 186 205 241 296 669 746 759 1214 1391 1391 2939 3021 3037", "poses_and_their_eV_above_it_on_the_structures_mesh": [["Si to 3 W; Br to 1 W (×2)", 0.0], ["Br to 2 W; Br to 3 W", 1.59], ["Br to 2 W (×2)", 1.65]], "structure_Å": "C1 0.00 0.00 3.96; H2 0.54 -0.39 4.83; H3 -0.01 1.10 3.99; H4 -1.04 -0.36 3.99; Si5 0.77 -0.55 2.34; Br6 1.06 -2.92 2.79; Br7 3.11 -0.01 2.79; W(s) 1.05 -2.73 0.08; W(s) 0.14 -0.10 0.02; W(s) 2.93 -0.08 0.08"}, "doubts": ["Some of these results are doubtful; see the notes after them."], "notes_on_the_results": {"doubts": ["In DFT 1 of its 5 starts didn't stay whole, and the lowest of those became SiCH3* + 2 Br*, so this minimum may be a high and short-lived one, whose energy is no guide to how strongly the face binds it."]}, "run_times": ["a search for a fragment's poses with the learned potential PET-MAD (71 atoms): 444 s on 16 vCPUs (Intel Xeon).", "relaxations with a learned potential, and not DFT (71 atoms): 20 s on one shared H100.", "rev-vdW-DF2 relaxation of a slab, 6 runs (64 to 71 atoms): 78 to 695 s each on 16 vCPUs (AMD EPYC, Intel Xeon).", "rev-vdW-DF2 single point on a slab, with a search for lower electronic states, 3 runs (64 to 71 atoms): 122 to 343 s each on 16 vCPUs (AMD EPYC, Intel Xeon).", "r²SCAN+rVV10 single point on a slab, with a search for lower electronic states, 2 runs (64 to 71 atoms): 151 to 162 s each on 16 vCPUs (AMD EPYC).", "optB88-vdW single point on a slab, with a search for lower electronic states, 2 runs (64 to 71 atoms): 45 to 110 s each on 16 vCPUs (AMD EPYC, Intel Xeon).", "RPBE single point on a slab, with a search for lower electronic states, 2 runs (64 to 71 atoms): 29 to 82 s each on 16 vCPUs (AMD EPYC).", "rev-vdW-DF2 force constants of an adsorbate by finite differences in the DFT code, 2 runs (71 atoms): 943 to 1,507 s each on 16 vCPUs (Intel Xeon)."]}